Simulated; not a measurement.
{"material": "amorphous As₃₅Sb₁₂Te₅₃", "family": "selector and phase-change alloys", "design": {"base": "Te", "second": "As", "second_percent": 35, "third": "Sb", "third_percent": 12, "fourth": null, "fourth_percent": 0}, "nominal_atomic_percent": {"As": 35.0, "Sb": 12.0, "Te": 53.0}, "method": "One cell of this glass, which learned potentials quenched from the melt and DFT then relaxed. One cell's values scatter about the glass's. The melts were cooled under a load, which was chosen to bring six trial glasses near their measured densities. So fast a quench leaves more disorder than a real glass has, and the composition may really crystallise or unmix. VASP then calculated the cells in r²SCAN+rVV10 at one k-point, without spin. A cell counts as relaxed if no force is over 0.15 eV/Å. A learned potential proposes how the ions follow a strain or a field, and directions in which it slides are pinned. That can leave one cell's modulus a fifth too high. The moduli are Voigt's averages, an upper bound. Neighbours are counted within 0.4 Å of the sum of their covalent radii but not across four-membered rings, and their means are over the atoms. The mean bond length averages each kind of bond's median. The formation energy is from the elements' crystals and molecules, whose runs had their own cutoff and k-meshes, with no correction. The electrons' responses are plain r²SCAN's. The spectrum is of independent electrons on a finer mesh, with the empty bands raised by HSE06's shift. Tauc's line is fitted where α is 100,000 to 400,000 per cm. The index is at 1550 nm, from that spectrum alone. The index leaves out the defects' absorption, below the Tauc gap or under 0.25 eV in r²SCAN. A nearly gapless cell's index can be a fifth from the others'.", "check_against_measurements": {"summary": "Against measurements on chalcogenide films and glasses, this method's mean error, and its root-mean-square error in a change, were: density 3% low and 4% (32 cases, and 1 with no value); Young's modulus 14% low and 20% (32 cases); index 7% high and 11% (18 cases); dielectric constant κ 4% high and 24% (8 cases, and 2 with no value); Tauc gap 22% low and 29% (27 cases). Over amorphous materials of all sorts, they were 1% high and 2% for 50 bond lengths, and 1% high and 13% for 53 coordination numbers. Between like materials the Tauc gap did no better than predicting no change. There were too few cases to judge dielectric constant κ. No formation energy or thermal conductivity was compared.", "properties": {"density": {"bar": "met", "least_change_taken_as_resolved": "10%"}, "Young's modulus": {"bar": "missed, with an error in a change of 20%, against a bar of 13% and 44% for predicting no change", "least_change_taken_as_resolved": "22%"}, "refractive index": {"bar": "missed, with an error in a change of 11%, against a bar of 3.5% and 22% for predicting no change", "least_change_taken_as_resolved": "13%"}, "mean bond length": {"bar": "missed, with an error in a change of 2.7% among films, against a bar of 2% and 22% for predicting no change", "least_change_taken_as_resolved": "4%"}, "mean coordination number": {"bar": "missed, with an error in a change of 13% (15% among films), against a bar of 10% and 69% for predicting no change", "least_change_taken_as_resolved": "17%"}}, "failed": {"Tauc gap, between like materials": "an error in a change of 29%, against a bar of 9% and 24% for predicting no change"}}, "atoms_in_the_cell": {"As": 36, "Sb": 12, "Te": 54}, "density_g_per_cm3": 5.381, "youngs_modulus_gpa": 20.39, "mean_coordination": 2.529, "mean_bond_length_angstrom": 2.697, "formation_energy_ev_per_atom": 0.083, "refractive_index": 4.289, "tauc_gap_ev": 0.841, "bulk_modulus_gpa": 15.62, "shear_modulus_gpa": 7.95, "electronic_dielectric_constant": 15.199, "hse06_gap_between_levels_at_gamma_ev": 0.981, "failures": [], "structure_from_the_learned_potential": {"cubic_cell_side_angstrom": 14.794, "positions_angstrom": {"As": [[12.661, 5.281, 4.01], [5.72, 5.724, 11.669], [0.465, 6.322, 12.327], [12.61, 6.852, 5.952], [10.357, 10.275, 7.32], [5.773, 4.101, 8.136], [11.43, 3.171, 6.995], [10.417, 6.273, 7.007], [13.496, 1.83, 7.05], [14.725, 4.623, 14.043], [11.105, 12.374, 12.979], [13.646, 7.958, 13.273], [2.118, 1.787, 0.563], [14.459, 1.313, 13.025], [3.984, 13.688, 5.743], [1.334, 3.323, 2.288], [8.394, 6.893, 3.483], [9.798, 10.648, 14.246], [11.524, 8.718, 4.687], [2.83, 5.598, 9.597], [0.155, 6.707, 2.137], [10.707, 7.339, 9.2], [1.542, 2.936, 13.199], [12.223, 9.09, 8.384], [7.306, 6.028, 8.311], [12.01, 10.211, 10.563], [4.213, 10.35, 0.247], [5.162, 1.784, 3.372], [8.044, 0.517, 0.354], [1.65, 5.293, 0.832], [8.947, 1.37, 2.528], [7.517, 5.842, 1.329], [9.437, 8.328, 5.991], [0.028, 0.436, 0.533], [2.324, 11.151, 1.647], [4.604, 3.999, 10.319]], "Sb": [[3.109, 10.015, 7.69], [1.446, 13.635, 6.9], [2.424, 2.788, 5.955], [10.611, 12.862, 2.444], [6.34, 12.427, 3.413], [13.387, 0.922, 4.101], [8.082, 9.299, 2.294], [4.482, 13.271, 9.637], [11.05, 3.454, 10.205], [0.176, 8.857, 5.373], [9.368, 13.219, 9.455], [4.809, 13.335, 13.76]], "Te": [[1.61, 11.886, 9.244], [3.761, 4.042, 3.231], [11.531, 14.229, 0.034], [11.3, 2.415, 12.819], [12.617, 5.822, 10.207], [2.296, 1.67, 8.629], [8.575, 10.511, 9.265], [7.657, 12.626, 0.918], [8.92, 13.526, 12.165], [3.65, 5.334, 7.103], [6.848, 0.135, 9.357], [0.902, 3.796, 9.842], [5.703, 8.045, 8.86], [7.298, 3.303, 3.337], [3.679, 13.419, 1.659], [1.393, 0.497, 4.144], [7.41, 7.797, 14.145], [6.417, 1.704, 11.735], [13.152, 1.619, 9.68], [12.485, 12.747, 9.875], [1.046, 7.976, 7.85], [2.867, 11.306, 12.795], [7.805, 0.004, 4.44], [10.037, 8.208, 13.269], [2.883, 7.316, 12.432], [8.693, 11.066, 4.485], [2.002, 11.193, 5.278], [5.513, 11.223, 11.215], [0.711, 12.059, 14.557], [3.481, 0.405, 11.992], [2.065, 7.509, 3.756], [6.085, 6.339, 4.805], [5.314, 9.518, 2.859], [0.819, 14.207, 11.658], [9.595, 1.407, 7.575], [12.893, 12.868, 7.087], [5.619, 12.169, 7.137], [13.329, 12.931, 3.605], [8.148, 5.393, 10.715], [10.299, 14.034, 5.99], [3.979, 7.708, 0.195], [5.562, 4.056, 13.716], [5.69, 8.781, 6.06], [14.496, 4.151, 6.334], [11.576, 10.471, 1.345], [14.424, 9.724, 11.486], [13.108, 2.23, 1.564], [11.325, 7.208, 2.506], [9.845, 4.798, 0.819], [5.533, 1.225, 0.521], [10.79, 3.506, 4.499], [8.67, 3.201, 13.518], [0.165, 8.86, 0.603], [4.965, 1.306, 6.279]]}}, "structure_relaxed_by_dft": {"cubic_cell_side_angstrom": 15.051, "positions_angstrom": {"As": [[13.035, 5.234, 4.08], [6.058, 5.952, 11.7], [0.415, 6.35, 12.641], [12.923, 6.733, 6.064], [10.564, 10.421, 7.387], [6.406, 4.29, 8.005], [11.616, 3.502, 7.313], [10.007, 6.44, 7.45], [13.569, 2.0, 7.333], [14.927, 4.634, 14.365], [11.437, 12.286, 13.299], [13.815, 8.002, 13.532], [2.251, 1.915, 0.589], [14.564, 1.113, 13.591], [4.342, 13.595, 5.782], [1.401, 3.413, 2.348], [8.262, 7.413, 3.342], [9.78, 10.835, 14.435], [11.662, 8.595, 4.894], [3.316, 5.522, 9.665], [0.005, 6.724, 2.063], [10.903, 7.51, 9.523], [1.341, 2.833, 13.497], [12.395, 9.159, 8.484], [7.788, 6.279, 8.671], [12.291, 10.33, 10.713], [4.114, 10.53, 0.193], [5.199, 1.891, 3.267], [8.557, 0.611, 0.221], [1.649, 5.358, 0.841], [9.195, 1.881, 2.352], [7.432, 6.41, 1.163], [9.52, 8.506, 6.154], [0.302, 0.322, 0.781], [2.241, 11.385, 1.611], [5.283, 4.101, 10.224]], "Sb": [[3.048, 9.956, 8.029], [1.056, 13.364, 7.138], [2.597, 2.536, 6.137], [10.464, 13.004, 2.492], [5.904, 12.95, 3.498], [13.736, 0.766, 4.342], [7.928, 9.903, 2.361], [4.721, 13.445, 9.721], [11.482, 3.671, 10.559], [14.922, 8.54, 5.755], [10.007, 13.414, 9.607], [4.715, 13.381, 13.865]], "Te": [[1.309, 11.731, 9.482], [3.766, 4.097, 3.408], [12.011, 14.013, 0.147], [11.48, 2.88, 13.242], [13.007, 6.053, 10.222], [2.533, 1.52, 8.85], [8.902, 10.821, 9.383], [8.047, 13.157, 0.805], [9.294, 13.471, 12.323], [4.138, 5.358, 7.171], [6.928, 0.142, 10.029], [1.354, 3.799, 9.879], [6.25, 8.343, 8.884], [7.231, 3.522, 2.844], [3.486, 13.715, 1.582], [1.507, 0.382, 4.427], [7.28, 8.239, 14.186], [6.079, 1.945, 12.167], [13.585, 1.855, 10.005], [12.815, 12.782, 9.914], [1.336, 7.67, 7.977], [2.764, 11.349, 12.993], [8.415, 0.17, 4.164], [9.824, 8.514, 13.167], [2.836, 7.339, 12.795], [8.467, 11.573, 4.585], [2.258, 11.27, 5.612], [5.535, 11.321, 11.41], [0.604, 12.175, 14.736], [3.226, 0.266, 12.276], [1.729, 7.504, 3.857], [5.964, 6.847, 4.599], [5.053, 10.234, 3.189], [0.595, 14.411, 11.95], [9.733, 1.762, 7.925], [13.322, 12.751, 6.596], [6.109, 12.454, 7.383], [13.583, 13.012, 3.744], [8.581, 5.32, 11.145], [10.41, 14.906, 6.067], [3.815, 7.894, 0.313], [5.628, 4.515, 13.832], [5.746, 9.169, 6.124], [14.932, 3.995, 6.318], [11.083, 10.319, 1.644], [14.669, 9.663, 11.642], [13.464, 1.946, 1.788], [11.533, 7.118, 2.73], [9.765, 5.354, 0.691], [6.002, 1.086, 14.973], [11.035, 3.645, 4.784], [8.75, 3.661, 13.673], [15.008, 8.989, 0.639], [5.317, 1.191, 5.881]]}}, "run_times": ["melt and quench on a learned NEP in LAMMPS, and an anneal on PET-MAD-S 1.6, 6 runs (98 to 102 atoms): 715 to 1,155 s each on 4 vCPUs (AMD EPYC, Intel Xeon).", "r²SCAN+rVV10 relaxation in VASP, 6 runs (98 to 102 atoms): 852 to 2,938 s each on 16 vCPUs (AMD EPYC).", "r²SCAN response to a field in VASP, with no result, 2 runs: 96 to 8,894 s each on 16 vCPUs (AMD EPYC).", "r²SCAN+rVV10 elastic constants in VASP, 6 runs (98 to 102 atoms): 843 to 1,564 s each on 16 vCPUs (AMD EPYC, Intel Xeon).", "HSE06 levels in VASP, 4 runs (98 to 102 atoms): 162 to 240 s each on 16 vCPUs (AMD EPYC, Intel Xeon).", "r²SCAN optical spectrum in VASP, 4 runs (98 to 102 atoms): 350 to 995 s each on 16 vCPUs (AMD EPYC, Intel Xeon).", "r²SCAN response to a field in VASP, 2 runs (102 atoms): 2,771 to 9,732 s each on 16 vCPUs (AMD EPYC, Intel Xeon).", "r²SCAN+rVV10 force constants in VASP (102 atoms): 858 s on 16 vCPUs (AMD EPYC)."]}